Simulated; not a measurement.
{"material": "Ni₂Ge on BAs(110)", "family": "semiconductors under one contact", "design": {"semiconductor": "BAs", "face": "(110)", "contact": "Ni2Ge"}, "name": "Ni₂Ge on BAs(110)", "semiconductor": "BAs", "semiconductor_face": "(110)", "contact": "Ni2Ge", "contact_structure": "Co₂Si type", "contact_space_group": "Pnma", "spin": "none, so any magnetic order is left out", "terminating_element": null, "segregated_element": null, "method": "Periodic cells of alternating semiconductor and contact, each with two interfaces and its own orientation of the contact, which takes the strain. The learned potential PET-MAD chose each cell's endings and arrangement. Our DFT code then relaxed all but the semiconductor's middle in r²SCAN (PAW, 480 eV). A barrier joins r²SCAN's Fermi level to the bulk's HSE06 band edges through the electrostatic potential in that middle, with spin–orbit coupling in the valence edge. It and the interface energy are means of the cell's two interfaces. The interface energy is against the bulk semiconductor and the strained contact, whose strain energy is the learned potential's, at the chemical potentials given, which are in the middle of any range that is left free, and against the pure element for any added atoms. That with no reservoir has each cell at the potentials that favour it least, of those that the two crystals allow. A relaxation has settled once its forces are under 0.12 eV/Å and the next step promises under 0.03 eV, or once they are under 0.35 eV/Å and two steps have gained under 0.03 eV.", "check_against_measurements": {"summary": "The calculated electron barriers were compared with 84 published values, for cleanly laid metals and a few silicides on 16 semiconductors, and their difference between two semiconductors under one contact was 0.42 eV off (root mean square), or 0.38 eV without two partly finished cases. Diamond, SiC, GaN and ZnO were then set aside, as their barriers had been 0.6 to 1.2 eV off in separate checks of changing the contact, and on the other eleven it was 0.30 eV off, against 0.58 eV for predicting none, with barriers that were 0.16 eV too low on average, and nearly 0.4 eV on ZnS, ZnTe and CdTe. The difference between two contacts on one III–V crystal was worse than predicting none, and so was that between two nitrides or other such compounds on Si or Ge. On Ge, counting a later comparison, six of the seven contacts that were calculated under 0.35 eV measure 0.49 to 0.60. The ordered alloys, InAs, GaSb, AlSb, AlP, BP, BAs, BeTe, CdSe, the polar faces of CdS, compound contacts on any of these but Si and Ge, hole barriers, interface energies and the effect of changing the face are unchecked.", "properties": {"electron barrier": {"bar": "missed, with an error in a change of 0.42 eV, against a bar of 0.40 and 1.50 for predicting no change, once two partly finished cases are counted", "least_change_taken_as_resolved": "0.45 eV"}}, "failed": {"a barrier's change between two contacts on one III–V crystal": "an error in a change of 0.22 eV, against a bar of 0.40 and 0.17 for predicting no change", "a barrier's change between two nitrides or other such compounds on Si or Ge": "an error in a change of 0.36 eV, against a bar of 0.40 and 0.26 for predicting no change"}}, "notes": ["with one cell, the barrier is that of the arrangement found, and another search could give a different one", "arsenic's chemical potential is against its layers as r²SCAN relaxed them, which lie much further apart than in grey arsenic", "every interface is clean and at 0 K; the search lets the outer 3 to 4 Å of each crystal mix, which for a reactive metal can take up most or all of the contact, as that may be only 11 Å thick", "the search is short and can miss the lowest arrangement, and the barriers have no image lowering or band bending", "the k-mesh is shifted to leave out the zone's centre, so states at a band's very edge aren't sampled; a negative barrier means that the Fermi level lies in the band, and its size is rough", "VASP supplied the band edges' small steps from the k-mesh to the true extrema, and the spin–orbit shift"], "electron_barrier_eV": 1.33, "hole_barrier_eV": 0.43, "hse06_band_gap_eV": 1.76, "interface_energy_J_per_m2": 1.27, "interface_energy_with_no_reservoir_J_per_m2": 1.3, "values_are": "means over the cells", "cells_without_a_result": 0, "barrier_standard_error_eV": 0.15, "barrier_standard_error_is": "from the difference between a cell's two interfaces", "chemical_potentials_against_the_elements_eV": {"B": -0.1, "As": -0.1, "Ni": -0.19, "Ge": -0.39}, "cells": [{"contact_face": "(010)", "contact_strains_percent": [-5.8, -6.1], "area_angstrom2": 64.8, "formula": "As44B43Ge30Ni61", "electron_barrier_eV": 1.33, "hole_barrier_eV": 0.43, "interface_energy_J_per_m2": 1.27, "rough_electron_barriers_at_the_semiconductors_upper_and_lower_faces_from_the_field_in_its_middle_eV": [1.48, 1.18], "depth_of_the_deepest_atom_whose_bonding_differs_from_the_bulks_angstrom": 3.4, "k_mesh": [4, 4, 1], "largest_force_eV_per_angstrom": 0.056, "relaxation_settled": true, "thickest_mixed_layer_angstrom": 0.0, "contact_atoms": 91, "contact_atoms_over_3.6_angstrom_from_the_semiconductors": 68, "structure_from_the_learned_potential": {"lattice_angstrom": [[6.769, 4.786, 0.0], [-6.769, 4.786, 0.0], [-2.677, -2.166, 34.912]], "species": ["Ni", "Ni", "Ni", "Ni", "Ni", "Ni", "Ge", "Ge", "Ni", "Ge", "Ge", "Ni", "Ni", "Ni", "Ge", "Ge", "Ge", "Ge", "Ni", "Ni", "Ni", "Ni", "B", "B", "As", "As", "B", "As", "As", "As", "As", "As", "B", "B", "B", "As", "B", "B", "As", "B", "As", "B", "As", "B", "As", "B", "As", "B", "As", "B", "As", "B", "As", "B", "As", "B", "As", "B", "As", "B", "As", "B", "As", "B", "As", "B", "As", "B", "As", "B", "As", "B", "As", "B", "As", "B", "As", "B", "As", "B", "As", "B", "As", "B", "As", "B", "As", "B", "As", "B", "As", "B", "As", "B", "B", "B", "B", "As", "As", "As", "As", "B", "B", "As", "As", "As", "As", "B", "B", "Ni", "Ni", "Ni", "Ni", "Ni", "Ni", "Ni", "Ge", "Ge", "Ge", "Ge", "Ge", "Ni", "Ni", "Ni", "Ni", "Ni", "Ge", "Ni", "Ni", "Ni", "Ge", "Ge", "Ni", "Ni", "Ni", "Ni", "Ni", "Ni", "Ge", "Ge", "Ni", "Ni", "Ni", "Ni", "Ge", "Ge", "Ni", "Ni", "Ni", "Ni", "Ni", "Ni", "Ge", "Ge", "Ge", "Ge", "Ni", "Ni", "Ni", "Ni", "Ni", "Ni", "Ge", "Ge", "Ni", "Ni", "Ni", "Ni", "Ge", "Ge", "Ni", "Ni", "Ni", "Ni", "Ni", "Ni", "Ge", "Ge"], "cartesian_positions_angstrom": [[-0.176, 2.005, -12.609], [1.675, 3.984, -12.5], [-0.204, 6.599, -12.526], [4.116, 2.978, -12.309], [4.282, 5.365, -12.412], [-4.884, 4.053, -12.305], [-0.399, 9.03, -12.207], [2.126, 6.422, -12.448], [-2.631, 2.952, -12.19], [-0.57, 4.238, -11.789], [2.112, 1.664, -12.388], [-2.573, 5.364, -12.134], [0.963, 5.449, -10.574], [0.728, 0.713, -10.574], [-1.441, 6.841, -10.512], [2.928, 3.953, -10.491], [-1.25, 2.034, -10.474], [-3.718, 3.969, -10.288], [0.699, 7.888, -10.132], [5.244, 4.442, -9.994], [3.313, 6.302, -10.008], [0.748, 3.136, -9.97], [0.168, 9.265, -8.707], [0.109, 4.71, -8.579], [1.496, 6.35, -8.54], [1.662, 1.291, -8.497], [-3.426, 4.846, -8.44], [-1.668, 5.823, -8.369], [4.462, 5.546, -8.153], [-0.004, 3.548, -6.86], [-0.004, 8.408, -6.798], [-3.41, 3.609, -6.778], [-1.764, 2.328, -6.775], [-1.659, 7.166, -6.775], [1.685, 2.421, -6.782], [3.452, 3.63, -6.742], [1.672, 7.236, -6.698], [-3.377, 4.792, -5.075], [1.68, 5.961, -5.085], [-0.001, 0.027, -5.093], [-1.684, 5.978, -5.075], [-0.017, 4.755, -5.111], [-1.691, 1.208, -5.043], [3.395, 4.784, -5.044], [-5.057, 6.003, -5.086], [-1.692, 7.18, -3.384], [-3.384, 3.59, -3.384], [1.692, 2.393, -3.384], [0.0, 8.376, -3.384], [1.692, 7.18, -3.384], [0.0, 3.59, -3.384], [-1.692, 2.393, -3.384], [3.384, 3.59, -3.384], [-6.769, 4.786, -1.692], [-1.692, 5.983, -1.692], [3.384, 4.786, -1.692], [-5.077, 5.983, -1.692], [-3.384, 4.786, -1.692], [1.692, 5.983, -1.692], [0.0, 4.786, -1.692], [-1.692, 1.197, -1.692], [1.692, 2.393, 0.0], [0.0, 8.376, 0.0], [-1.692, 2.393, 0.0], [3.384, 3.59, 0.0], [-1.692, 7.18, 0.0], [-3.384, 3.59, 0.0], [1.692, 7.18, 0.0], [0.0, 3.59, 0.0], [3.384, 4.786, 1.692], [-5.077, 5.983, 1.692], [0.0, 4.786, 1.692], [-1.692, 1.197, 1.692], [-6.769, 4.786, 1.692], [-1.692, 5.983, 1.692], [-3.384, 4.786, 1.692], [1.692, 5.983, 1.692], [-1.692, 2.393, 3.384], [3.384, 3.59, 3.384], [1.692, 7.18, 3.384], [0.0, 3.59, 3.384], [1.692, 2.393, 3.384], [0.0, 8.376, 3.384], [-1.692, 7.18, 3.384], [-3.384, 3.59, 3.384], [-0.002, 4.794, 5.057], [-1.68, 1.191, 5.058], [-3.385, 4.809, 5.103], [1.677, 5.986, 5.07], [3.381, 4.807, 5.101], [-5.093, 5.98, 5.068], [-0.002, -0.001, 5.058], [-1.678, 5.983, 5.066], [-1.7, 2.396, 6.701], [-1.69, 7.19, 6.718], [1.683, 2.401, 6.722], [1.682, 7.205, 6.723], [3.381, 3.537, 6.758], [-3.383, 3.544, 6.767], [-0.008, 3.645, 6.771], [-0.005, 8.438, 6.787], [-0.019, 0.187, 8.419], [-0.026, 4.93, 8.445], [-1.707, 6.131, 8.51], [-1.654, 1.393, 8.494], [1.669, 6.164, 8.507], [1.599, 1.443, 8.534], [3.419, 3.869, 8.766], [-3.336, 3.866, 8.79], [3.378, 5.371, 9.873], [-3.474, 5.376, 9.883], [-2.182, 7.692, 10.12], [-2.167, 2.842, 10.131], [0.04, 6.419, 10.17], [2.186, 2.958, 10.161], [2.215, 7.752, 10.177], [-0.044, 3.78, 10.164], [-0.012, 8.789, 10.216], [-3.054, 4.183, 11.938], [3.662, 4.173, 11.924], [1.09, 2.041, 12.179], [5.81, 5.552, 11.97], [1.365, 4.594, 11.885], [-5.335, 4.545, 12.002], [3.479, 6.529, 12.225], [-3.358, 6.533, 12.203], [1.144, 6.858, 12.291], [-1.02, 5.574, 12.194], [-0.992, 7.932, 12.328], [-0.99, 3.136, 12.319], [0.145, 4.492, 13.988], [0.106, 9.297, 14.007], [-4.549, 5.674, 14.365], [2.22, 5.667, 14.328], [-2.19, 4.531, 14.14], [4.545, 4.547, 14.066], [2.364, 8.06, 14.053], [2.336, 3.271, 13.977], [-2.326, 6.883, 14.314], [-2.324, 2.098, 14.344], [0.014, 6.915, 14.422], [0.024, 2.135, 14.37], [-5.733, 4.147, 16.115], [1.047, 4.155, 16.094], [-3.443, 4.486, 16.138], [3.341, 4.499, 16.111], [-3.577, 6.956, 16.426], [3.162, 6.936, 16.437], [-1.297, 5.576, 16.337], [5.52, 5.558, 16.201], [-1.283, 7.962, 16.266], [-1.283, 3.176, 16.252], [0.905, 1.822, 16.474], [0.861, 6.618, 16.542], [-0.171, 4.265, 18.19], [-0.171, 9.049, 18.219], [-4.758, 5.365, 18.211], [2.015, 5.359, 18.185], [-2.469, 4.186, 18.223], [4.302, 4.171, 18.208], [1.858, 7.745, 18.614], [1.843, 2.975, 18.543], [-2.709, 6.607, 18.571], [-2.767, 1.83, 18.608], [-0.409, 6.618, 18.565], [-0.462, 1.862, 18.391], [-6.032, 4.39, 20.409], [0.716, 4.448, 20.371], [-3.719, 4.195, 20.242], [3.02, 4.238, 20.215], [-3.943, 6.533, 20.609], [2.949, 6.586, 20.83], [-1.595, 5.479, 20.467], [5.224, 5.444, 20.275], [-1.635, 7.871, 20.51], [-1.566, 3.106, 20.364], [0.537, 1.997, 20.553], [0.604, 6.803, 20.684]]}, "structure_relaxed_in_r2scan": {"lattice_angstrom": [[6.769, 4.786, 0.0], [-6.769, 4.786, 0.0], [-2.634, -2.165, 34.898]], "species": ["Ni", "Ni", "Ni", "Ni", "Ni", "Ni", "Ge", "Ge", "Ni", "Ge", "Ge", "Ni", "Ni", "Ni", "Ge", "Ge", "Ge", "Ge", "Ni", "Ni", "Ni", "Ni", "B", "B", "As", "As", "B", "As", "As", "As", "As", "As", "B", "B", "B", "As", "B", "B", "As", "B", "As", "B", "As", "B", "As", "B", "As", "B", "As", "B", "As", "B", "As", "B", "As", "B", "As", "B", "As", "B", "As", "B", "As", "B", "As", "B", "As", "B", "As", "B", "As", "B", "As", "B", "As", "B", "As", "B", "As", "B", "As", "B", "As", "B", "As", "B", "As", "B", "As", "B", "As", "B", "As", "B", "B", "B", "B", "As", "As", "As", "As", "B", "B", "As", "As", "As", "As", "B", "B", "Ni", "Ni", "Ni", "Ni", "Ni", "Ni", "Ni", "Ge", "Ge", "Ge", "Ge", "Ge", "Ni", "Ni", "Ni", "Ni", "Ni", "Ge", "Ni", "Ni", "Ni", "Ge", "Ge", "Ni", "Ni", "Ni", "Ni", "Ni", "Ni", "Ge", "Ge", "Ni", "Ni", "Ni", "Ni", "Ge", "Ge", "Ni", "Ni", "Ni", "Ni", "Ni", "Ni", "Ge", "Ge", "Ge", "Ge", "Ni", "Ni", "Ni", "Ni", "Ni", "Ni", "Ge", "Ge", "Ni", "Ni", "Ni", "Ni", "Ge", "Ge", "Ni", "Ni", "Ni", "Ni", "Ni", "Ni", "Ge", "Ge"], "cartesian_positions_angstrom": [[-0.171, 2.014, -12.619], [1.689, 3.979, -12.533], [-0.217, 6.615, -12.538], [4.123, 2.988, -12.31], [4.332, 5.377, -12.42], [-4.859, 4.08, -12.336], [-0.375, 9.017, -12.215], [2.123, 6.428, -12.433], [-2.626, 2.957, -12.196], [-0.554, 4.246, -11.817], [2.11, 1.674, -12.386], [-2.563, 5.372, -12.115], [0.973, 5.437, -10.611], [0.735, 0.734, -10.599], [-1.437, 6.854, -10.527], [2.946, 3.948, -10.51], [-1.251, 2.05, -10.48], [-3.696, 3.987, -10.311], [0.719, 7.884, -10.15], [5.299, 4.452, -9.969], [3.287, 6.327, -10.058], [0.741, 3.143, -9.959], [0.208, 9.236, -8.725], [0.132, 4.684, -8.587], [1.499, 6.339, -8.543], [1.674, 1.28, -8.502], [-3.412, 4.846, -8.438], [-1.649, 5.825, -8.38], [4.404, 5.585, -8.187], [-0.012, 3.536, -6.847], [-0.005, 8.401, -6.788], [-3.417, 3.609, -6.77], [-1.777, 2.32, -6.778], [-1.659, 7.168, -6.77], [1.676, 2.408, -6.78], [3.435, 3.619, -6.745], [1.673, 7.238, -6.697], [-3.381, 4.794, -5.072], [1.684, 5.958, -5.084], [-0.008, 0.026, -5.087], [-1.687, 5.976, -5.073], [-0.018, 4.753, -5.108], [-1.701, 1.204, -5.044], [3.393, 4.779, -5.046], [-5.065, 5.995, -5.08], [-1.692, 7.18, -3.384], [-3.384, 3.59, -3.384], [1.692, 2.393, -3.384], [0.0, 8.376, -3.384], [1.692, 7.18, -3.384], [0.0, 3.59, -3.384], [-1.692, 2.393, -3.384], [3.384, 3.59, -3.384], [-6.769, 4.786, -1.692], [-1.692, 5.983, -1.692], [3.384, 4.786, -1.692], [-5.077, 5.983, -1.692], [-3.384, 4.786, -1.692], [1.692, 5.983, -1.692], [0.0, 4.786, -1.692], [-1.692, 1.197, -1.692], [1.692, 2.393, 0.0], [0.0, 8.376, 0.0], [-1.692, 2.393, 0.0], [3.384, 3.59, 0.0], [-1.692, 7.18, 0.0], [-3.384, 3.59, 0.0], [1.692, 7.18, 0.0], [0.0, 3.59, 0.0], [3.384, 4.786, 1.692], [-5.077, 5.983, 1.692], [0.0, 4.786, 1.692], [-1.692, 1.197, 1.692], [-6.769, 4.786, 1.692], [-1.692, 5.983, 1.692], [-3.384, 4.786, 1.692], [1.692, 5.983, 1.692], [-1.692, 2.393, 3.384], [3.384, 3.59, 3.384], [1.692, 7.18, 3.384], [0.0, 3.59, 3.384], [1.692, 2.393, 3.384], [0.0, 8.376, 3.384], [-1.692, 7.18, 3.384], [-3.384, 3.59, 3.384], [-0.001, 4.793, 5.056], [-1.681, 1.187, 5.053], [-3.385, 4.81, 5.102], [1.676, 5.987, 5.075], [3.38, 4.808, 5.098], [-5.092, 5.979, 5.069], [-0.001, -0.001, 5.059], [-1.678, 5.982, 5.064], [-1.702, 2.385, 6.7], [-1.682, 7.187, 6.722], [1.687, 2.395, 6.729], [1.675, 7.2, 6.74], [3.387, 3.529, 6.75], [-3.383, 3.534, 6.76], [-0.009, 3.633, 6.764], [-0.003, 8.447, 6.794], [-0.012, 0.186, 8.437], [-0.021, 4.902, 8.43], [-1.686, 6.131, 8.492], [-1.638, 1.405, 8.489], [1.66, 6.158, 8.512], [1.596, 1.452, 8.545], [3.432, 3.855, 8.786], [-3.303, 3.852, 8.808], [3.376, 5.376, 9.852], [-3.459, 5.379, 9.86], [-2.19, 7.672, 10.124], [-2.166, 2.842, 10.127], [0.043, 6.456, 10.164], [2.189, 2.957, 10.177], [2.222, 7.763, 10.193], [-0.038, 3.772, 10.169], [-0.025, 8.801, 10.243], [-3.08, 4.148, 11.913], [3.648, 4.154, 11.907], [1.084, 2.032, 12.178], [5.799, 5.518, 12.011], [1.347, 4.576, 11.926], [-5.353, 4.535, 12.048], [3.466, 6.501, 12.223], [-3.367, 6.504, 12.207], [1.13, 6.849, 12.288], [-1.047, 5.53, 12.145], [-1.018, 7.893, 12.359], [-0.998, 3.113, 12.339], [0.104, 4.471, 14.001], [0.078, 9.257, 14.047], [-4.569, 5.66, 14.377], [2.204, 5.648, 14.315], [-2.235, 4.538, 14.126], [4.514, 4.544, 14.077], [2.342, 8.044, 14.053], [2.321, 3.255, 13.983], [-2.331, 6.879, 14.295], [-2.326, 2.097, 14.319], [0.009, 6.865, 14.422], [0.01, 2.08, 14.365], [-5.731, 4.182, 16.15], [1.039, 4.182, 16.093], [-3.45, 4.485, 16.15], [3.326, 4.5, 16.119], [-3.578, 6.954, 16.389], [3.154, 6.924, 16.392], [-1.296, 5.581, 16.313], [5.503, 5.566, 16.226], [-1.28, 7.974, 16.242], [-1.289, 3.186, 16.23], [0.908, 1.843, 16.462], [0.862, 6.642, 16.533], [-0.165, 4.282, 18.202], [-0.182, 9.068, 18.26], [-4.754, 5.39, 18.215], [2.022, 5.382, 18.178], [-2.457, 4.216, 18.219], [4.287, 4.167, 18.2], [1.863, 7.758, 18.607], [1.852, 2.998, 18.548], [-2.703, 6.614, 18.537], [-2.75, 1.845, 18.557], [-0.42, 6.637, 18.525], [-0.451, 1.896, 18.367], [-5.99, 4.364, 20.441], [0.742, 4.426, 20.393], [-3.694, 4.201, 20.232], [3.036, 4.248, 20.22], [-3.913, 6.541, 20.591], [2.975, 6.603, 20.799], [-1.56, 5.489, 20.448], [5.259, 5.447, 20.219], [-1.607, 7.887, 20.48], [-1.55, 3.109, 20.348], [0.571, 1.982, 20.518], [0.641, 6.784, 20.62]]}}], "run_times": ["structure search with the learned potential PET-MAD (178 atoms): 1,396 s on 16 vCPUs (AMD EPYC).", "r²SCAN relaxation in our DFT code (178 atoms): 170 s on 16 vCPUs (AMD EPYC).", "r²SCAN single point in our DFT code (178 atoms): 2,196 s on 16 vCPUs (AMD EPYC)."]}